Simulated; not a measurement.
{"guest": "Hf", "face": "W(100)", "about": "Hf in place of W, from the face inwards. That bears on whether it gathers at the face of a growing film of W, or is buried in it.", "method": "Plane-wave PAW DFT in VASP 6.6.1, with its usual datasets at 450 eV. rev-vdW-DF2 made the structures, from the proposals of the learned potential PET-MAD. RPBE, BEEF-vdW and r²SCAN+rVV10 are single points on those, with all lengths scaled to each one's own lattice. The face is an ideal one, in a small cell with no other defect, and energies are electronic unless they say otherwise. The slab is W56, 9.4 Å thick with its lowest 16 atoms held, in a cell of 0.81 nm² by 23 Å. Its k-mesh is 3×3 for structures and 4×4 shifted for energies, which are extrapolated from a Gaussian smearing of 0.2 eV, and have a dipole correction. The slab's runs have no spin, and each state was tested for a magnet from one start in rev-vdW-DF2. Against rev-vdW-DF2's, lengths are +0.8% in RPBE, +0.5% in BEEF-vdW, -0.1% in r²SCAN+rVV10. The guest is counted from solid Hf, and the atom that it replaces from solid W.", "search": "One W atom was replaced in each of 4 of its planes. At each site, PET-MAD relaxed 32 starts up to 1.5 Å off the site, and DFT the lowest one or two that stayed within 2.4 Å of it and left the other atoms on theirs. Any structure in which whole planes of the film had slid was set aside, even if lower, since these values are for the unfaulted film. The guest may be lower between the atoms, on top of the face, or where a neighbour has filled the site, none of which is sought here, and nor is any barrier.", "known_errors": ["Our check against measurements, mostly quoted ones, had only lone atoms in pure metals, with no halogen and only two on a lattice site. It added the interstitials' zero-point energies. For the deepest H's energy against the enthalpy of solution in the bulk, in 14 cases (H), rev-vdW-DF2 was off by a mean 0.11 eV (24% of their mean size), and by 21% in the changes between them, which met our mark. The first figure is 42% in RPBE, 52% in BEEF-vdW and 23% in r²SCAN+rVV10. For the face's state against the deepest, beside the enthalpy of segregation, in 15 cases (C, S, Si and H), rev-vdW-DF2 was off by a mean 0.29 eV (23% of their mean size), and by 56% in the changes between them, which missed our mark. The first figure is 25% in RPBE, 25% in BEEF-vdW and 30% in r²SCAN+rVV10. Those on a lattice site were off by 0.70 eV (50%) and 0.75 eV (79%), against measurements that we had marked beforehand as weak.", "In random samples, the differences between a case's states and tops moved by a mean 0.01 eV (1% of their mean size) and at most 0.10 eV, in 174 cases, with two more k-points each way in rev-vdW-DF2. Lone atoms' formation energies then moved by a mean 0.01 eV (1% of their mean size) and at most 0.14 eV, in 171 cases. The Bader charges' grid wasn't tested.", "Our DFT code, a second code with its own datasets, differed on the energies between states and tops by a mean 0.02 eV (1% of their mean size) and at most 0.14 eV, in 122 cases, and in r²SCAN+rVV10 by a mean 0.02 eV (1% of their mean size) and at most 0.15 eV, in 122 cases. It didn't repeat the formation energies.", "On lattice sites, a larger slab moved those differences in rev-vdW-DF2 by a mean 0.11 eV (13% of their mean size) and at most 0.53 eV, in 18 cases, and the formation energies by a mean 0.09 eV (5% of their mean size) and at most 0.59 eV, in 20 cases.", "Between the atoms, a larger slab moved those differences in rev-vdW-DF2 by a mean 0.08 eV (4% of their mean size) and at most 0.37 eV, in 9 cases, and the formation energies by a mean 0.05 eV (4% of their mean size) and at most 0.20 eV, in 9 cases.", "With three times the starts, on the same potential, 1 of 119 states and 1 of 15 tops were new or over 0.05 eV lower."], "sites": [{"site_under_the_outermost_atoms_Å": 0.0, "the_guest_lies": "in the site", "formation_energy_eV": {"rev-vdW-DF2": -1.51, "RPBE": -1.41, "BEEF-vdW": -1.44, "r²SCAN+rVV10": -1.57, "range": "0.16 eV, 11% of their mean size", "signs": "agree"}, "energy_over_that_at_4.6_Å_eV": {"rev-vdW-DF2": -1.66, "RPBE": -1.65, "BEEF-vdW": -1.64, "r²SCAN+rVV10": -1.77, "range": "0.13 eV, 8% of their mean size", "signs": "agree"}, "in_rev-vdW-DF2": {"move_off_the_site_Å": 0.37, "height_over_the_clean_face's_outermost_atoms_Å": 0.3, "nearest_neighbours_Å": {"W": [2.82, 2.87, 2.87, 2.9, 3.03, 3.03, 3.35, 3.37, 3.37]}, "bader_charge_e": 0.99, "largest_move_of_a_film_atom_Å": 0.09, "it_and_its_neighbours_Å": "Hf 0.00 0.00 0.30; W -2.22 0.00 -1.45; W 0.07 -2.25 -1.47; W 0.07 2.25 -1.47; W 2.26 0.00 -1.51; W -2.02 2.24 -0.04; W -2.02 -2.24 -0.04; W 0.03 0.00 -3.05; W 2.53 -2.21 -0.01; W 2.53 2.21 -0.01"}}, {"site_under_the_outermost_atoms_Å": 1.5, "the_guest_lies": "in the site", "formation_energy_eV": {"rev-vdW-DF2": 0.09, "RPBE": 0.18, "BEEF-vdW": 0.14, "r²SCAN+rVV10": 0.15, "range": "0.09 eV, 64% of their mean size", "signs": "agree"}, "energy_over_that_at_4.6_Å_eV": {"rev-vdW-DF2": -0.07, "RPBE": -0.06, "BEEF-vdW": -0.07, "r²SCAN+rVV10": -0.04, "range": "0.03 eV, of values near zero", "signs": "agree"}, "in_rev-vdW-DF2": {"move_off_the_site_Å": 0.15, "height_over_the_clean_face's_outermost_atoms_Å": -1.33, "nearest_neighbours_Å": {"W": [2.75, 2.76, 2.85, 2.85, 2.86, 2.86, 2.9, 2.91, 3.14, 3.14, 3.16, 3.23, 3.3]}, "bader_charge_e": 1.09, "largest_move_of_a_film_atom_Å": 0.47, "it_and_its_neighbours_Å": "Hf 0.00 0.00 -1.33; W 2.36 0.30 0.05; W 0.31 2.37 0.05; W -2.25 0.01 -3.07; W 0.01 -2.26 -3.07; W 0.01 2.25 -3.09; W 2.25 0.01 -3.09; W 0.03 -2.56 0.05; W -2.57 0.01 0.05; W -2.19 2.25 -1.44; W 2.25 -2.20 -1.44; W -2.23 -2.24 -1.47; W 2.28 2.28 -1.51; W 0.00 0.00 -4.63"}}, {"site_under_the_outermost_atoms_Å": 3.1, "the_guest_lies": "in the site", "formation_energy_eV": {"rev-vdW-DF2": -0.22, "RPBE": -0.13, "BEEF-vdW": -0.16, "r²SCAN+rVV10": -0.2, "range": "0.09 eV, 51% of their mean size", "signs": "agree"}, "energy_over_that_at_4.6_Å_eV": {"rev-vdW-DF2": -0.38, "RPBE": -0.36, "BEEF-vdW": -0.37, "r²SCAN+rVV10": -0.39, "range": "0.03 eV, 8% of their mean size", "signs": "agree"}, "in_rev-vdW-DF2": {"move_off_the_site_Å": 0.03, "height_over_the_clean_face's_outermost_atoms_Å": -3.04, "nearest_neighbours_Å": {"W": [2.77, 2.78, 2.79, 2.79, 2.79, 2.79, 2.8, 2.81, 3.08, 3.15, 3.15, 3.18, 3.2, 3.2]}, "bader_charge_e": 1.14, "largest_move_of_a_film_atom_Å": 0.06, "it_and_its_neighbours_Å": "Hf 0.00 0.00 -3.04; W -2.25 0.00 -1.43; W 2.26 0.00 -4.66; W -0.05 2.27 -1.42; W -0.02 -2.27 -4.66; W -0.02 2.27 -4.66; W -0.05 -2.27 -1.42; W -2.29 0.00 -4.66; W 2.30 0.00 -1.43; W 0.25 0.00 0.03; W 2.21 2.24 -3.06; W 2.21 -2.24 -3.06; W -0.02 0.00 -6.22; W -2.28 2.25 -3.06; W -2.28 -2.25 -3.06"}}, {"site_under_the_outermost_atoms_Å": 4.6, "the_guest_lies": "in the site", "formation_energy_eV": {"rev-vdW-DF2": 0.16, "RPBE": 0.24, "BEEF-vdW": 0.2, "r²SCAN+rVV10": 0.2, "range": "0.08 eV, 40% of their mean size", "signs": "agree"}, "in_rev-vdW-DF2": {"move_off_the_site_Å": 0.02, "height_over_the_clean_face's_outermost_atoms_Å": -4.63, "nearest_neighbours_Å": {"W": [2.76, 2.78, 2.78, 2.79, 2.79, 2.79, 2.79, 2.79, 3.18, 3.18, 3.18, 3.18, 3.18, 3.18]}, "bader_charge_e": 1.1, "largest_move_of_a_film_atom_Å": 0.05, "it_and_its_neighbours_Å": "Hf 0.00 0.00 -4.63; W 2.26 0.00 -3.04; W 0.02 -2.28 -3.04; W 0.02 2.28 -3.04; W -2.27 0.00 -6.24; W 2.27 0.00 -6.24; W -2.29 0.00 -3.04; W 0.00 -2.27 -6.24; W 0.00 2.27 -6.24; W -2.24 -2.25 -4.63; W -2.24 2.25 -4.63; W -0.04 0.00 -1.45; W 0.00 0.00 -7.81; W 2.25 -2.25 -4.63; W 2.25 2.25 -4.63"}}], "run_times": ["rev-vdW-DF2 single points on a crystal at several volumes in VASP, 2 runs (1 to 2 atoms): 280 to 403 s each on 16 vCPUs (AMD EPYC, Intel Xeon).", "RPBE single points on a crystal at several volumes in VASP, 2 runs (1 to 2 atoms): 21 to 37 s each on 16 vCPUs (AMD EPYC).", "BEEF-vdW single points on a crystal at several volumes in VASP, 2 runs (1 to 2 atoms): 228 to 448 s each on 16 vCPUs (AMD EPYC, Intel Xeon).", "r²SCAN+rVV10 single points on a crystal at several volumes in VASP, 2 runs (1 to 2 atoms): 94 to 334 s each on 16 vCPUs (AMD EPYC, Intel Xeon).", "a search with the learned potential PET-MAD, 5 runs (56 atoms): 43 to 100 s each on 16 vCPUs (AMD EPYC, Intel Xeon).", "rev-vdW-DF2 relaxation of a slab in VASP, with the learned potential PET-MAD choosing the steps, 7 runs (56 atoms): 1,185 to 2,569 s each on 16 vCPUs (AMD EPYC, Intel Xeon).", "rev-vdW-DF2 single point on a slab in VASP, with Bader's charges by critic2, 5 runs (56 atoms): 661 to 1,164 s each on 16 vCPUs (AMD EPYC).", "RPBE, BEEF-vdW and r²SCAN+rVV10 single points on a slab in VASP, 5 runs (56 atoms): 3,470 to 5,880 s each on 16 vCPUs (AMD EPYC, Intel Xeon).", "rev-vdW-DF2 test for spin in VASP, 5 runs (56 atoms): 2,133 to 4,191 s each on 16 vCPUs (AMD EPYC, Intel Xeon)."]}